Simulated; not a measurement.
{"film": "NiAl", "face": "NiAl(100)", "precursor": "Ni(iPr-amd)2", "co_reactants": ["Al(CH3CH(CH2)CH3)3"], "abbreviations": {"CH3CH(CH2)CH3": "isobutyl, C4H9", "HiPr-amd": "N,N'-diisopropylacetamidine, C8H18N2", "iPr-amd": "N,N'-diisopropylacetamidinate, C8H17N2"}, "about": "A calculated cycle of thermal atomic layer deposition (ALD), in growth on one face of the film itself, so it says nothing of nucleation on another material. Its values are calculated, and use a measurement only where they say so. The precursor and the process may never have been tried, and volatility wasn't calculated. * marks an adsorbed species, (g) a gas and (s) a solid. Formulas show which atoms are joined, and no multiple bonds.", "caveat": "In rev-vdW-DF2's tests of this slab with Cl, CO and an adatom, a finer k-mesh than the energies' moved an energy of adsorption by up to 0.02 eV (1.4%), a wider cell (where the site was the same) by 0.007 eV (0.4%), and more held layers by 0.03 eV (1.9%), where the percentages are of those energies' mean size.", "series": ["Thermal ALD on NiAl(100) with Al(CH3CH(CH2)CH3)3, in which the metal's precursor changes", "Thermal ALD on NiAl(100) from Ni(iPr-amd)2, in which the co-reactant changes", "Thermal ALD from Ni(iPr-amd)2 and Al(CH3CH(CH2)CH3)3, in which the film or its face changes"], "conditions": "Ni(iPr-amd)2 at 10 Pa for 2 s, then Al(CH3CH(CH2)CH3)3 at 100 Pa for 10 s, each followed by 5 s in vacuum.", "method": {"slab": "The slab was cut from the crystal at rev-vdW-DF2's lattice (a = 2.881 Å), and is 8.6 Å thick, with its lowest 57% of atoms held and Al outermost. In rev-vdW-DF2 its surface energy is 26% above that of the lowest face that was tried, (110), at chemical potentials midway between those of the film's equilibria with its two neighbouring solids.", "dft": "Plane-wave PAW DFT in our DFT code. Each adsorbed fragment and each step was calculated alone on a slab about 11 to 14 Å wide. Learned potentials proposed poses and paths, and rev-vdW-DF2 gave the structures and the adsorbates' harmonic vibrations. r²SCAN+rVV10, optB88-vdW and RPBE are single points on those. optB88-vdW is close kin to rev-vdW-DF2, so their agreement shows little. RPBE has no dispersion, and can leave a molecule unbound on those structures, which acts as a false barrier to its landing, so its kinetics means little for bulky precursors.", "network": "The steps were listed by rule: the loss of each ligand, the scissions of small fragments, chosen transfers of H and of ligands, and the ways to volatile products. A step outside that list may be faster. A metal complex or silane that any of our cycles doses is taken only in the pose in which it lands, even where a step makes it on the face. Some have a form that is lower by 0.2 to about 2 eV, so such a step can be far too slow. A larger ligand breaks down only by the one or two routes that a rough search with the learned potential PET-MAD found easiest, and takes H in one order. That choice matters: for one Ru precursor, adding other cycles' carbon fragments cut the growth 7 to 600 times, and the precursor's own deposition thousands of times. The co-reactant by itself runs on all this cycle's steps, which depend on the precursor's ligands, so its own deposit, and whether growth counts as self-limited, can differ greatly between cycles on one face.", "rates": "Harmonic transition-state theory, on the adsorbates' own modes less a saddle's lowest, with those under 50 cm⁻¹ raised to that, and ideal gases with their full entropy. There's no tunnelling, and equivalent paths count once. Diffusion and a molecule's landing in its adsorbed state are assumed to have no barrier. An atom joins or leaves a solid, with no barrier, as a bare adatom. On a flat face a lone one usually lies well above the solid, so the last ligand may leave more easily at a real step or island. A metal atom can also do so with one of the face's O, as at a kink, and in a further run with one halogen. Either can give etching, which may or may not be real. Where DFT's layers of a compound film's own elements, or of Al or Zn, gather into islands, atoms also pass straight between those and the solids, which can speed etching as well as growth, though a step's values are a lone adatom's. Other atoms first have to leave theirs.", "simulation": "Our own mean-field rate equations, with 15 sites a nm² and nothing fitted to measurements, ran from the clean face for up to 100 cycles. Residues can go on building up for thousands, so even a growth that isn't marked as still changing may later fall, or stop. By-products never return, one with a metal, Si or B but no C or H leaves no faster than its vapour pressure in that functional allows (where it isn't also a reactant, and the calculated solids and 100 Pa of O2 can make it up; RPBE's is often many powers of ten above the others', and can give false etching), and the face keeps its structure. In a cycle, residues stay on top and block the face, and a solid that their chemical potentials favour is only noted. The precursor was also run by itself, on the steps that all its cycles on this face share, and once more with its metal's carbides, nitrides, oxides and phosphides free to grow and one atomic layer of the film within reach. Any carbon of its own can also become graphite, with no barrier, in a third such run, and in no other. In those three its own O, and its N except on a nitride, are crowded as its other fragments are. No other solid has a surface of its own, so the model can miss the growth of an oxide that ends a real window. The cycles ended sooner only where they repeated exactly, or were very slow to integrate. Any others are marked as still changing if their deposit varied by over 5% plus 0.005 atoms a nm² in the last 30, unless they swing. A swing's mean can depend on the time steps. The metal and each calculated compound of the film's two elements can grow, with no barrier to nucleation or to mixing, though a bare metal atom reaches a compound only through its pure solid, and one atomic layer of the earlier film can react in each cycle, or in the whole of a reactant's run by itself. Many windows rest on that depth. Bare foreign adatoms that are under 1e-20 a site name no solid, unless the face also holds islands of them, or bare carbon chains.", "crowding": "A fragment's binding weakens as in DFT's layers of it, or of one with the same two or more atoms other than H, and steeply beyond the densest, which a small cell can make too sharp for a large ligand. Any other, and NH3, is raised by the layer's spreading pressure times its van der Waals footprint, and if it's volatile by at most its binding. Any attraction in DFT's layers is left out, unless single atoms gather into islands. A gas with a calculated vapour pressure counts as volatile above 1e-4 Pa, a sharp switch that can itself start or stop the growth. Only this cycle's own layers lend their curves, so another cycle on this face may crowd the same fragment differently. A molecule that may lie on top of the layer takes almost no room, so one that evaporates slowly can pile up past a layer. A metal complex's saddle is raised as its reactants are, and any other by the mean of its two sides. There are no hydrogen bonds between unlike species, so NH3 and H2O are hindered too much. In 5678 of our rev-vdW-DF2 calculations of a fragment or a saddle in a layer of another, made after this rule was chosen, the mean rise was 0.52 eV, and 0.80 eV by this rule, whose mean error was 0.50 eV (77% of the rises' mean size). 40% of those layers were of O, CO, Cl or F, and 75% on pure metals. A full layer can jam, since a step's products need their whole size in it, which can give a false lack of growth. Growth can be very sensitive to those sizes: making one residue 7% smaller cut one cycle's a hundredfold, and giving fragments that differ only in H their own sizes, in place of one, moved some onsets by over 200 K, in several functionals alike. The model also assumes that H crowds only H, that bare metal atoms crowd only each other, that a co-reactant's own O, N, halogen, Si, B, Al or Zn species crowd only each other (but for O beside a halide or oxide precursor), and that all the rest crowd each other. In DFT's layers those groups do crowd each other. The assumption stands in for a real layer's defects and for reactions on top of it, so the groups' amounts can add up to more than a real face holds. One further run has a single group. Where a layer was calculated in two cells, and its lone fragment binds more strongly in the wider one than in the narrower, that gain is left out, as is any smaller repulsion."}, "checks_against_measurements": ["This model missed our pass mark against published processes (70% of each outcome right, and temperatures within 50 K, better than guessing their median and 75% in order). So did an earlier version, whose cases guided its changes. It ran at its own doses, on flat faces, and is fitted to no case, but wasn't built blind to any. Growth counted, self-limited or not, at any temperature that the paper tried, unless one foreign solid stayed favoured. The figures are rev-vdW-DF2's. Its new cases are too few for a pass. Of 6 processes that grew the metal, it grew it in 3, but all of those are just old cases with one more dose. In 6 that grew an oxide or a nitride, it grew no metal, but nothing else either. For 7 precursors, its temperatures of decomposition were a mean 219 K from the published ones (42% of the absolute temperature; +162 K with its sign), or 120 K (23%; +40 K) if their carbon can become graphite, against 85 K for guessing their median. Many of the published ones are only upper bounds, and one is disputed. On the old cases, which are no test of the changes, it grew the metal in 19 of the 24 that did (RPBE in 4, and rev-vdW-DF2 in 2 if every adsorbate crowds every other), and wrongly in 3 of the 11 that didn't. It was off by 78 K (16%; +58 K) in 18 lowest reported temperatures of growth, against 47 K for guessing, and by 267 K (50%; +255 K) in 8 of decomposition, or 126 K (24%; +37 K) with graphite, against 86 K. Temperatures outside 50 to 650 °C count as those ends, and without graphite 9 of the 15 precursors didn't decompose below 650 °C. Most of the processes that grew the metal burn the ligands of Ru, Rh or Ir, and none confirms the model's growth from a chloride, or of a silicide or an aluminide.", "The model also missed our pass mark on published processes for Co, Cu, Ni, Pt, W and four nitrides, with no silicide or aluminide among them. They were listed beforehand, but the model was then changed after runs on closely related cycles, and a few weren't calculated. In rev-vdW-DF2 it grew the metal in 13 of 15 that did (7 if every adsorbate crowds every other, and 4 in RPBE), though two of those were only a Cu precursor's own decomposition. The count stayed at 13 until more of nitrogen's steps were added, which made it 14, but that came after these results had been seen, so the gain is no test. It grew the metal in just 2 of 12 more that had been set aside as poorer tests. It grew a conducting nitride in 2 of 10 that did, and only from 450 °C. Of 28 that gave an oxide, another nitride or nothing, it wrongly grew the conductor in 11 (4 with that crowding), and nothing in 14. With O₂ or O₃ as the only co-reactant, all 12 processes of Co, Cu, Ni and W really gave oxides, but it gave the metal in 7. It was off by a mean 122 K (23% of the absolute temperature; +89 K with its sign) in 11 lowest reported temperatures of growth, most of all on the nitrides, against 79 K for guessing their median. In 11 temperatures of decomposition, many only bounds and none on Cu or Ni, it was off by 264 K (51%; +264 K), or 135 K (26%; +84 K) with graphite, against 66 K. Those figures count as 650 °C the 2 that didn't grow below that, and the 7 that didn't decompose (1 with graphite).", "Against the tabulated enthalpies of 26 whole reactions of 12 precursors (halides, carbonyls and RuO₄), for each molecule of precursor, the mean absolute error was 1.57 eV (47% of the mean size) in rev-vdW-DF2, 1.59 (47%) in r²SCAN+rVV10, 1.94 (57%) in optB88-vdW and 1.76 (52%) in RPBE. Every one was too far uphill in every method, so the methods' spread doesn't show this error. VASP repeated three of them in all but RPBE, and was a further 0.05 to 0.36 eV uphill (2% to 13% of the error). In rev-vdW-DF2, 93 differences between them of over 0.3 eV (5.1 on average) were 15% off, and 95% had the right sign. So rev-vdW-DF2 missed our pass mark (0.5 eV and 15%). For 3 that burn two precursors' ligands, the mean absolute error was 5.53 eV (8.9% of the mean size) in rev-vdW-DF2, 4.46 (7.1%) in r²SCAN+rVV10, 5.67 (9.1%) in optB88-vdW and 4.88 (7.8%) in RPBE. So rev-vdW-DF2 missed our pass mark (the same).", "Against 15 barriers of small molecules on Ru, Rh, Ir and NiAl, derived from measurements (three are those of functionals that match molecular beams, one of them RPBE), the mean absolute error was 0.41 eV (46% of the mean size) in rev-vdW-DF2, 0.50 (55%) in r²SCAN+rVV10, 0.35 (39%) in optB88-vdW and 0.16 (18%) in RPBE. On average rev-vdW-DF2 put the 7 from the gas 0.56 eV (77%) too low, the 5 splittings on the surface 0.29 eV (31%) too low and the 3 recombinations 0.28 eV (22%) too high. In rev-vdW-DF2, 29 differences between them of over 0.2 eV (0.87 on average) were 58% off, and 86% had the right sign. So rev-vdW-DF2 missed our pass mark (0.2 eV and 25%, with differences under 50% off and 85% right in sign). RPBE met it. Trends between faces are barely tested. No measured case had a halogen, a precursor or a large ligand, or was on Mo or a silicide.", "Against 9 binding energies of H, O and small molecules on Ru, Rh and Ir, derived from measurements, the mean absolute error was 0.33 eV (29% of the mean size) in rev-vdW-DF2, 0.49 (43%) in r²SCAN+rVV10, 0.33 (29%) in optB88-vdW and 0.29 (25%) in RPBE. In rev-vdW-DF2, all of them were too strong. RPBE's error is mostly that of NH₃ and two alkanes, which it binds too weakly or not at all. In rev-vdW-DF2, 7 differences between them of over 0.2 eV (0.61 on average) were 25% off, and 100% had the right sign. So rev-vdW-DF2 missed our pass mark (0.2 eV and 25%, with differences under 50% off and 85% right in sign). Trends between faces are barely tested. No measured case had a halogen, a precursor or a large ligand, or was on Mo or a compound."], "this_network": {"fragments": 95, "steps": {"with a saddle": 127, "with no saddle on their lowest proposed path": 1, "with an estimated top": 4}, "layers": 15}, "how_steps_are_given": "Each functional's list is the reaction energy and the barrier (electronic, in eV), and log10 of the rate constant per second at 200, 300 and 400 °C. All are for the bare face, and count from reactants that lie apart, so crowding changes them. A rate is the constant times each reactant's coverage, and a landing's is for one site at its dose's pressure. The bonds and the prefactor are rev-vdW-DF2's, and the prefactor goes with the electronic barrier at 300 °C. The lists of fastest steps rank only scissions, chosen transfers and desorption, and not additions or most other reverse steps, which may be faster.", "cycle": {"simulation": "rev-vdW-DF2's at 400 °C", "outcome": "the cycles deposit an excess of the co-reactant's metal, with solid AlN favoured; the co-reactant by itself, from the clean face, goes on depositing its own metal", "route": "A closed route for one unit of film, which doesn't run at any useful rate. It's pieced together from the commonest steps in any of that simulation's cycles, with a preference for taking up a co-reactant and for ordinary by-products.", "net": {"reaction": "Ni(iPr-amd)2(g) + Al(CH3CH(CH2)CH3)3(g) → NiAl(s) + 2 CH3CH(CH3)NC(CH3)NC(CH3)CH3(g) + 3 CH3C(CH2)CH3(g) + 5/2 H2(g)", "electronic energy, and free energy at 200, 300 and 400 °C with each gas at 1 bar, in eV": {"rev-vdW-DF2": [1.55, -3.34, -4.2, -5.06], "r²SCAN+rVV10": [2.05, -2.84, -3.7, -4.56], "optB88-vdW": [1.8, -3.1, -3.96, -4.82], "RPBE": [0.19, -4.7, -5.56, -6.42]}, "agreement": "The functionals agree on the sign at 300 °C, where they differ by up to 1.86 eV, or 43% of its mean size.", "by_other_methods": {"about": "Enthalpy at 298 K, partly from measurement. The gases and the solid's free atoms are in each method, in Gaussians, with rev-vdW-DF2's vibrations. The atoms condense by their elements' measured enthalpies of sublimation (CRC Handbook, 2000), and a compound forms from its elements in rev-vdW-DF2. It has no spin–orbit coupling, whose lowering of a heavy atom would put deposition further downhill. No rate or simulation uses it. Against the tabulated enthalpies of 12 reductions of gaseous halides and oxides by H₂, the mean absolute error was 0.46 eV (20% of the mean size) in ωB97M-V, 0.55 (23%) in ωB97M(2) and 0.35 (15%) in CCSD(T). So ωB97M-V missed our pass mark (0.5 eV and 15%). On the 26 reactions by which the slabs' methods were checked, the mean absolute error was 0.72 eV (21% of the mean size) in ωB97M-V, 0.85 (25%) in ωB97M(2) and 0.32 (9.4%) in CCSD(T). On the 3 that burn ligands, the mean absolute error was 1.68 eV (2.7% of the mean size) in ωB97M-V, 1.68 (2.7%) in ωB97M(2) and 0.32 (2.1%) in CCSD(T) (on the 1 that gave a value). No scored case had Rh or Ir. The double hybrid ωB97M(2) can break down on Ni and Co complexes: it gives 4.0 eV for Ni(CO)4 → Ni + 4 CO, over twice CCSD(T)'s 1.9. No scored case had Co.", "enthalpy_at_25_°C_eV": {"ωB97M-V": 1.36, "ωB97M(2)": 1.64}}}, "doses": [{"dose": "Ni(iPr-amd)2", "sum": "Ni(iPr-amd)2(g) + Al* → NiAl(s) + 2 CH3CH(CH3)NC(CH3)NC(CH3)CH3(g) + H2(g)", "steps": [{"step": "Ni(iPr-amd)2(g) → Ni(iPr-amd)2*", "rev-vdW-DF2": [-1.11, 0.0, 3.6, 3.6, 3.6], "r²SCAN+rVV10": [-1.09, 0.0, 3.6, 3.6, 3.6], "optB88-vdW": [-1.41, 0.0, 3.6, 3.6, 3.6], "RPBE": [0.8, 0.8, -11.6, -10.0, -8.9]}, {"step": "Ni(iPr-amd)2* → Ni(CH3CH(CH3)NC(CH3)NC(CH3)CH3)(iPr-amd)* + H*", "rev-vdW-DF2": [-4.72, 0.0, 13.0, 13.1, 13.1], "r²SCAN+rVV10": [-4.91, 0.0, 13.0, 13.1, 13.1], "optB88-vdW": [-4.68, 0.0, 13.0, 13.1, 13.1], "RPBE": [-2.97, 0.0, 13.0, 13.1, 12.6], "bonds_at_the_saddle": "C–H 1.41 Å", "log10_prefactor": 13.1}, {"step": "Ni(CH3CH(CH3)NC(CH3)NC(CH3)CH3)(iPr-amd)* → Ni(iPr-amd)* + CH3CH(CH3)NC(CH3)NC(CH3)CH3*", "note": "Its top isn't a converged saddle, but is held where a learned potential's was.", "rev-vdW-DF2": [-1.29, 0.62, 6.0, 7.2, 8.0], "r²SCAN+rVV10": [-1.38, 0.71, 5.1, 6.4, 7.4], "optB88-vdW": [-1.28, 0.62, 6.0, 7.2, 8.1], "RPBE": [-1.68, 0.54, 6.9, 8.0, 8.7], "log10_prefactor": 12.7}, {"step": "Ni(iPr-amd)* → Ni(CH3CH(CH3)NC(CH3)NC(CH3)CH3)* + H*", "rev-vdW-DF2": [-0.19, 0.65, 7.3, 8.3, 9.0], "r²SCAN+rVV10": [-0.15, 0.6, 7.9, 8.8, 9.4], "optB88-vdW": [-0.22, 0.74, 6.3, 7.5, 8.4], "RPBE": [-0.58, 0.7, 6.8, 7.9, 8.7], "bonds_at_the_saddle": "C–H 1.57 Å", "log10_prefactor": 14.0}, {"step": "Ni(CH3CH(CH3)NC(CH3)NC(CH3)CH3)* → Ni* + CH3CH(CH3)NC(CH3)NC(CH3)CH3*", "rev-vdW-DF2": [-0.26, 1.05, 1.2, 3.2, 4.5], "r²SCAN+rVV10": [-0.11, 1.27, -1.1, 1.2, 2.9], "optB88-vdW": [-0.32, 0.98, 2.0, 3.8, 5.1], "RPBE": [-0.24, 1.19, -0.2, 2.0, 3.5], "bonds_at_the_saddle": "Ni–N 3.52 Å", "log10_prefactor": 12.4}, {"step": "CH3CH(CH3)NC(CH3)NC(CH3)CH3* → CH3CH(CH3)NC(CH3)NC(CH3)CH3(g)", "times": "2", "rev-vdW-DF2": [3.55, 3.55, -16.9, -10.5, -5.9], "r²SCAN+rVV10": [3.79, 3.79, -19.4, -12.5, -7.7], "optB88-vdW": [3.7, 3.7, -18.5, -11.8, -7.1], "RPBE": [1.77, 1.77, 2.0, 5.2, 7.4], "log10_prefactor": 20.8}, {"step": "2 H* → H2*", "rev-vdW-DF2": [1.0, 1.2, 0.7, 2.9, 4.5], "r²SCAN+rVV10": [1.13, 1.35, -0.9, 1.6, 3.4], "optB88-vdW": [1.07, 1.28, -0.2, 2.2, 3.9], "RPBE": [0.84, 1.16, 1.1, 3.3, 4.8], "bonds_at_the_saddle": "H–H 0.83 Å", "log10_prefactor": 13.5}, {"step": "H2* → H2(g)", "rev-vdW-DF2": [0.04, 0.04, 11.3, 11.2, 11.1], "r²SCAN+rVV10": [0.03, 0.03, 11.4, 11.3, 11.2], "optB88-vdW": [0.05, 0.05, 11.2, 11.1, 11.0], "RPBE": [0.0, 0.0, 11.7, 11.5, 11.4], "log10_prefactor": 11.5}, {"step": "Ni* → Ni(s)", "reaction_energy_eV": {"rev-vdW-DF2": 0.21, "r²SCAN+rVV10": -0.05, "optB88-vdW": 0.28, "RPBE": 0.38}}, {"step": "5/3 Ni(s) + Al* → 1/3 Ni5Al3(s)", "times": "3/5", "reaction_energy_eV": {"rev-vdW-DF2": -0.99, "r²SCAN+rVV10": -0.97, "optB88-vdW": -0.92, "RPBE": -0.97}}, {"step": "1/2 Ni5Al3(s) + Al* → 5/2 NiAl(s)", "times": "2/5", "reaction_energy_eV": {"rev-vdW-DF2": -0.49, "r²SCAN+rVV10": -0.64, "optB88-vdW": -0.39, "RPBE": -0.51}}]}, {"dose": "Al(CH3CH(CH2)CH3)3", "sum": "Al(CH3CH(CH2)CH3)3(g) → Al* + 3 CH3C(CH2)CH3(g) + 3/2 H2(g)", "steps": [{"step": "Al(CH3CH(CH2)CH3)3(g) → Al(CH3CH(CH2)CH3)3*", "rev-vdW-DF2": [-1.78, 0.0, 4.8, 4.7, 4.7], "r²SCAN+rVV10": [-1.91, 0.0, 4.8, 4.7, 4.7], "optB88-vdW": [-1.93, 0.0, 4.8, 4.7, 4.7], "RPBE": [0.15, 0.15, -3.0, -2.7, -2.4]}, {"step": "Al(CH3CH(CH2)CH3)3* → Al(CH3CH(CH2)CH3)2* + CH3CH(CH2)CH3*", "rev-vdW-DF2": [-0.98, 0.03, 12.3, 12.3, 12.4], "r²SCAN+rVV10": [-1.02, 0.07, 11.8, 12.0, 12.1], "optB88-vdW": [-0.91, 0.02, 12.4, 12.4, 12.5], "RPBE": [-1.28, 0.0, 13.0, 12.9, 12.9], "bonds_at_the_saddle": "Al–C 2.56 Å", "log10_prefactor": 12.6}, {"step": "Al(CH3CH(CH2)CH3)2* → Al(CH3CH(CH2)CH3)* + CH3CH(CH2)CH3*", "rev-vdW-DF2": [-0.84, 0.16, 10.9, 11.2, 11.5], "r²SCAN+rVV10": [-0.83, 0.22, 10.3, 10.7, 11.0], "optB88-vdW": [-0.87, 0.14, 11.2, 11.4, 11.6], "RPBE": [-1.08, 0.1, 11.6, 11.8, 11.9], "bonds_at_the_saddle": "Al–C 2.68 Å", "log10_prefactor": 12.7}, {"step": "Al(CH3CH(CH2)CH3)* → Al* + CH3CH(CH2)CH3*", "rev-vdW-DF2": [-0.28, 0.68, 5.5, 6.7, 7.5], "r²SCAN+rVV10": [-0.34, 0.7, 5.3, 6.5, 7.4], "optB88-vdW": [-0.27, 0.74, 4.9, 6.2, 7.1], "RPBE": [0.06, 1.11, 1.0, 3.0, 4.4], "bonds_at_the_saddle": "Al–C 2.61 Å", "log10_prefactor": 12.7}, {"step": "CH3CH(CH2)CH3* → CH3C(CH2)CH3* + H*", "times": "3", "rev-vdW-DF2": [-0.3, 0.74, 6.1, 7.4, 8.2], "r²SCAN+rVV10": [-0.28, 0.78, 5.7, 7.0, 7.9], "optB88-vdW": [-0.36, 0.73, 6.2, 7.4, 8.3], "RPBE": [-0.08, 0.82, 5.3, 6.7, 7.6], "bonds_at_the_saddle": "C–H 2.00 Å", "log10_prefactor": 13.9}, {"step": "CH3C(CH2)CH3* → CH3C(CH2)CH3(g)", "times": "3", "rev-vdW-DF2": [1.6, 1.6, 0.7, 3.6, 5.6], "r²SCAN+rVV10": [1.68, 1.68, -0.3, 2.8, 4.9], "optB88-vdW": [1.67, 1.67, -0.1, 2.9, 5.0], "RPBE": [0.68, 0.68, 10.4, 11.6, 12.4], "log10_prefactor": 17.6}, {"step": "2 H* → H2*", "times": "3/2", "values": "as above"}, {"step": "H2* → H2(g)", "times": "3/2", "values": "as above"}]}]}, "competing_reactions": {"fastest_steps_of_each_reactant_and_ligand": {"Ni(iPr-amd)2*": [{"step": "Ni(iPr-amd)2* → Ni(CH3CH(CH3)NC(CH3)NC(CH3)CH3)(iPr-amd)* + H*", "values": "as above"}, {"step": "Ni(iPr-amd)2* + H* → Ni(iPr-amd)* + HiPr-amd*", "note": "Its top isn't a converged saddle, but is held where a learned potential's was.", "rev-vdW-DF2": [-5.38, 0.0, 13.0, 13.1, 13.1], "r²SCAN+rVV10": [-5.71, 0.0, 13.0, 13.1, 13.1], "optB88-vdW": [-5.19, 0.0, 13.0, 13.0, 12.6], "RPBE": [-3.87, 1.19, -1.0, 1.0, 2.4], "log10_prefactor": 13.1}, {"step": "Ni(iPr-amd)2* → Ni(iPr-amd)2(g)", "rev-vdW-DF2": [1.11, 1.11, 7.9, 9.9, 11.3], "r²SCAN+rVV10": [1.09, 1.09, 8.2, 10.1, 11.4], "optB88-vdW": [1.41, 1.41, 4.7, 7.2, 9.0], "RPBE": [-0.8, 0.0, 13.0, 13.1, 13.1], "log10_prefactor": 19.6}], "Al(CH3CH(CH2)CH3)3*": [{"step": "Al(CH3CH(CH2)CH3)3* → Al(CH3CH(CH2)CH3)2* + CH3CH(CH2)CH3*", "values": "as above"}, {"step": "Al(CH3CH(CH2)CH3)3* → Al(CH3CH(CH2)CH3)3(g)", "rev-vdW-DF2": [1.78, 1.78, 0.2, 3.5, 5.8], "r²SCAN+rVV10": [1.91, 1.91, -1.2, 2.4, 4.8], "optB88-vdW": [1.93, 1.93, -1.4, 2.2, 4.6], "RPBE": [-0.15, 0.0, 13.0, 13.1, 13.1], "log10_prefactor": 19.2}], "iPr-amd*": [{"step": "iPr-amd* → CH3CH(CH3)NCCH3* + CH3CH(CH3)N*", "rev-vdW-DF2": [-0.56, 0.2, 11.0, 11.3, 11.4], "r²SCAN+rVV10": [-0.46, 0.21, 10.9, 11.1, 11.3], "optB88-vdW": [-0.68, 0.13, 11.8, 11.9, 11.9], "RPBE": [-0.54, 0.48, 8.1, 8.8, 9.3], "bonds_at_the_saddle": "C–N 1.92 Å", "log10_prefactor": 13.0}, {"step": "iPr-amd* → CH3CH(CH3)NC(CH3)NC(CH3)CH3* + H*", "rev-vdW-DF2": [-0.14, 0.63, 6.8, 7.6, 8.2], "r²SCAN+rVV10": [-0.12, 0.64, 6.7, 7.6, 8.2], "optB88-vdW": [-0.2, 0.63, 6.8, 7.7, 8.2], "RPBE": [0.02, 1.07, 2.1, 3.8, 4.9], "bonds_at_the_saddle": "C–H 1.61 Å", "log10_prefactor": 13.2}], "CH3CH(CH2)CH3*": [{"step": "CH3CH(CH2)CH3* → CH3C(CH2)CH3* + H*", "values": "as above"}]}, "the_precursor_alone": {"about": "One dose and purge of the precursor on the clean face at 400 °C, in rev-vdW-DF2's simulation.", "gases_given_off_less_taken_up_per_nm2": {"H2(g)": 5.5, "Ni(iPr-amd)2(g)": -0.6, "CH3CH(CH3)NC(CH3)NC(CH3)CH3(g)": 0.035}, "left_on_each_nm2": {"CH2C(CH2)N*": 2.1, "C2*": 1.1, "Ni*": 0.97, "Al*": 0.31, "N*": 0.26, "CHCHCH*": 0.24}, "one_of_its_routes": "Ni(iPr-amd)2(g) → Ni* + 4 CH2C(CH2)N* + 9 H2(g) + 2 C2*", "steps": [{"step": "Ni(iPr-amd)2(g) → Ni(iPr-amd)2*", "values": "as above"}, {"step": "Ni(iPr-amd)2* → Ni(CH3CH(CH3)NC(CH3)NC(CH3)CH3)(iPr-amd)* + H*", "values": "as above"}, {"step": "Ni(CH3CH(CH3)NC(CH3)NC(CH3)CH3)(iPr-amd)* → Ni(iPr-amd)* + CH3CH(CH3)NC(CH3)NC(CH3)CH3*", "values": "as above"}, {"step": "Ni(iPr-amd)* → Ni* + iPr-amd*", "note": "Its lowest proposed path had no saddle. Any further barrier is the height of a pose on that path over the lowest one.", "rev-vdW-DF2": [-0.3, 0.74, 5.9, 7.3, 8.4], "r²SCAN+rVV10": [-0.14, 0.85, 4.8, 6.4, 7.6], "optB88-vdW": [-0.35, 0.72, 6.1, 7.5, 8.5], "RPBE": [-0.85, 0.72, 6.2, 7.6, 8.5], "log10_prefactor": 13.9}, {"step": "iPr-amd* → CH3CH(CH3)NCCH3* + CH3CH(CH3)N*", "times": "2", "values": "as above"}, {"step": "CH3CH(CH3)NCCH3* → CH3C(CH3)NCCH3* + H*", "times": "2", "rev-vdW-DF2": [0.33, 0.88, 4.5, 5.9, 6.9], "r²SCAN+rVV10": [0.41, 0.91, 4.1, 5.6, 6.7], "optB88-vdW": [0.31, 0.91, 4.2, 5.7, 6.7], "RPBE": [0.48, 0.97, 3.6, 5.1, 6.3], "bonds_at_the_saddle": "C–H 1.59 Å", "log10_prefactor": 13.7}, {"step": "CH3C(CH3)NCCH3* → CH3C(CH3)N* + CH3C*", "times": "2", "rev-vdW-DF2": [-0.93, 0.77, 6.6, 8.0, 9.0], "r²SCAN+rVV10": [-1.08, 0.55, 9.0, 10.0, 10.7], "optB88-vdW": [-0.99, 0.72, 7.1, 8.4, 9.4], "RPBE": [-1.37, 0.62, 8.2, 9.3, 10.1], "bonds_at_the_saddle": "C–N 1.84 Å", "log10_prefactor": 14.8}, {"step": "CH3CH(CH3)N* → CH3C(CH3)N* + H*", "times": "2", "rev-vdW-DF2": [-0.41, 0.17, 12.0, 12.1, 12.2], "r²SCAN+rVV10": [-0.47, 0.13, 12.5, 12.5, 12.5], "optB88-vdW": [-0.42, 0.2, 11.7, 11.9, 12.0], "RPBE": [-0.45, 0.31, 10.5, 10.9, 11.2], "bonds_at_the_saddle": "C–H 1.54 Å", "log10_prefactor": 13.6}, {"step": "CH3C(CH3)N* → CH3C(CH2)N* + H*", "times": "4", "rev-vdW-DF2": [-0.44, 0.91, 3.7, 5.1, 6.1], "r²SCAN+rVV10": [-0.51, 1.0, 2.8, 4.3, 5.4], "optB88-vdW": [-0.49, 0.89, 3.9, 5.2, 6.2], "RPBE": [-0.14, 1.12, 1.5, 3.2, 4.5], "bonds_at_the_saddle": "C–H 1.70 Å", "log10_prefactor": 13.1}, {"step": "CH3C(CH2)N* → CH2C(CH2)N* + H*", "times": "4", "rev-vdW-DF2": [-0.96, 0.88, 4.8, 6.1, 7.1], "r²SCAN+rVV10": [-1.03, 1.01, 3.4, 5.0, 6.1], "optB88-vdW": [-1.01, 0.84, 5.1, 6.4, 7.4], "RPBE": [-0.79, 0.97, 3.8, 5.3, 6.4], "bonds_at_the_saddle": "C–H 1.81 Å", "log10_prefactor": 13.9}, {"step": "CH3C* → CH2C* + H*", "times": "2", "rev-vdW-DF2": [0.03, 1.3, -0.2, 2.0, 3.5], "r²SCAN+rVV10": [-0.07, 1.39, -1.1, 1.3, 2.9], "optB88-vdW": [0.02, 1.29, 0.0, 2.1, 3.6], "RPBE": [0.3, 1.48, -2.1, 0.4, 2.2], "bonds_at_the_saddle": "C–H 1.51 Å", "log10_prefactor": 13.4}, {"step": "CH2C* → CHC* + H*", "times": "2", "rev-vdW-DF2": [-0.05, 0.9, 4.8, 6.2, 7.3], "r²SCAN+rVV10": [0.01, 0.95, 4.3, 5.8, 6.9], "optB88-vdW": [-0.11, 0.88, 5.0, 6.4, 7.4], "RPBE": [0.05, 1.01, 3.6, 5.3, 6.4], "bonds_at_the_saddle": "C–H 1.84 Å", "log10_prefactor": 14.1}, {"step": "CHC* → C2* + H*", "times": "2", "rev-vdW-DF2": [0.21, 1.21, 1.5, 3.5, 5.0], "r²SCAN+rVV10": [0.24, 1.19, 1.7, 3.8, 5.2], "optB88-vdW": [0.12, 1.17, 1.9, 3.9, 5.3], "RPBE": [0.28, 1.26, 0.9, 3.1, 4.6], "bonds_at_the_saddle": "C–H 1.85 Å", "log10_prefactor": 14.2}, {"step": "CH3CH(CH3)NC(CH3)NC(CH3)CH3* + H* → iPr-amd*", "rev-vdW-DF2": [0.14, 0.77, 3.9, 5.3, 6.3], "r²SCAN+rVV10": [0.12, 0.76, 4.1, 5.4, 6.4], "optB88-vdW": [0.2, 0.83, 3.3, 4.8, 5.8], "RPBE": [-0.02, 1.05, 1.0, 2.9, 4.2], "bonds_at_the_saddle": "C–H 1.61 Å", "log10_prefactor": 12.1}, {"step": "2 H* → H2*", "times": "9", "values": "as above"}, {"step": "H2* → H2(g)", "times": "9", "values": "as above"}]}, "by_thermodynamics": {"about": "Each reactant's most favourable overall reaction by itself or with the film, whatever its rate, among the calculated solids and this network's gases, by rev-vdW-DF2's free energy at 300 °C.", "Ni(iPr-amd)2": {"reaction": "23/2 NiAl(s) + Ni(iPr-amd)2(g) → 5/2 Ni5Al3(s) + 4 AlN(s) + 15/2 C(s) + 17/2 CH4(g)", "electronic energy, and free energy at 200, 300 and 400 °C with each gas at 1 bar, in eV": {"rev-vdW-DF2": [-12.91, -17.78, -18.63, -19.46], "r²SCAN+rVV10": [-13.22, -18.09, -18.94, -19.77], "optB88-vdW": [-13.97, -18.84, -19.69, -20.52], "RPBE": [-11.65, -16.52, -17.37, -18.2]}, "agreement": "The functionals agree on the sign at 300 °C, where they differ by up to 2.32 eV, or 12% of its mean size."}, "Al(CH3CH(CH2)CH3)3": {"reaction": "2 NiAl(s) + Al(CH3CH(CH2)CH3)3(g) → Ni2Al3(s) + 21/4 C(s) + 27/4 CH4(g)", "electronic energy, and free energy at 200, 300 and 400 °C with each gas at 1 bar, in eV": {"rev-vdW-DF2": [-3.13, -6.94, -7.64, -8.32], "r²SCAN+rVV10": [-3.15, -6.96, -7.66, -8.35], "optB88-vdW": [-3.13, -6.94, -7.64, -8.32], "RPBE": [-3.36, -7.17, -7.88, -8.56]}, "agreement": "The functionals agree on the sign at 300 °C, where they differ by up to 0.24 eV, or 3% of its mean size."}}, "decomposition_in_the_gas": {"method": "Single points in Gaussian bases in our DFT code, on PBE0-D3(BJ) structures, for the single steps that a search with the learned potential OrbMol-v2 found likeliest. Saddles have transition-state theory's rates, and bonds that break without one a ceiling, from rejoining at every collision. The rates are for 10 Pa of the vapour in 100 Pa of N2, and are forward ones alone, so less is lost where the products rejoin. Surfaces, chains and routes of several steps aren't counted, and can be far faster. Against 5 measured rates of silanes' and aluminium alkyls' eliminations at high pressure, the rates were off by a mean factor of 18.1 in ωB97M-V, 19.8 in PBE0-D3(BJ) and 86.0 in r²SCAN-D4. As free-energy barriers, in ωB97M-V, 8 differences between them of over 0.2 eV (0.68 on average) were 29% off, and 100% had the right sign. So ωB97M-V missed our pass mark (tenfold, with differences under 50% off and 85% right in sign). No transition metal's rate was checked, nor the slowing at low pressure. These rates aren't in the simulation.", "Ni(iPr-amd)2": {"no_result": "It isn't given here."}, "Al(CH3CH(CH2)CH3)3": {"fastest_at_400_°C": "Al(CH3CH(CH2)CH3)3 → AlH(CH3CH(CH2)CH3)2 + CH3C(CH2)CH3", "doubts": ["Some of these results are doubtful; see the notes after them."], "log10 of the calculated channels' forward rate per second at 200, 300 and 400 °C": {"ωB97M-V": [1.4, 3.6, 5.1], "PBE0-D3(BJ)": [2.2, 4.3, 5.7], "r²SCAN-D4": [3.6, 5.4, 6.4], "ωB97M(2)": [1.1, 3.3, 4.9], "CCSD(T)": [1.1, 3.3, 4.9]}, "notes_on_the_results": {"doubts": ["This molecule is one of the check's. At 140 °C and high pressure, ωB97M-V's rate for single molecules is 280 times too fast."]}}}}, "simulated_growth": {"about": "Simulated every 25 °C. Growth is the metal's atoms a nm² in the last cycle, and counts from 0.15. It's unlimited, as in chemical vapour deposition, if it's over 30 or if a dose of the precursor by itself still deposits over a quarter as much after 200 to 1,900 s of it, on the shared steps, which lack any traps or routes that this cycle's add. That deposit may then still be changing, by tenfold or more. What one reactant deposits otherwise is named at about that share, and etching is a net loss of the metal. Such rates assume an endless supply of gas. Self-limited growth needn't be saturated, since the cycle may clear the residues that stop a reactant by itself. A window is where growth is self-limited, the metal's share of the deposit is within 9 at.% of the film's, the precursor doesn't go on depositing with its residues, and no foreign solid is named. One is named only if it's favoured at the end of every dose (in unlimited growth, of the precursor's), among the elements and the incomplete set of compounds, nearly all binary, that were calculated. The face also has to hold over one atom a nm² of each of its foreign elements, even if only in whole ligands, so a solid may be favoured within a window too. Of several, the one that gains most for each of its atoms is named, though another may be more stable. Where the cycles swing, and no solid passes that test in all of them, one that passes it in over half of them is named. All four functionals put every checked deposition from a halide, a carbonyl or RuO4 too far uphill, by about half of its enthalpy's mean size, so a lack of growth, or etching, may be false even where they agree.", "doubt": "The precursor's carbon has no sink in the model's main runs, so any that stays shuts the face, and limits the growth by assumption. A lack of deposition by the precursor alone, or a window's upper end, is therefore no sign that it's stable. In the other limit, if its carbon can also become graphite with no barrier, which may be too easy, the precursor alone still stops up to 650 °C in rev-vdW-DF2. Other residues, or fragments that don't reach bare C, can still shut the face, so that is no sign of stability either.", "rev-vdW-DF2": {"outcomes": {"50 °C": "no growth of NiAl, with solid C favoured; the co-reactant by itself, from the clean face, goes on depositing its own metal", "75 to 125 °C": "no growth of NiAl, with solid AlN favoured; the co-reactant by itself, from the clean face, goes on depositing its own metal", "150 to 275 °C": "the cycles deposit an excess of the co-reactant's metal, with solid AlN favoured; the co-reactant by itself, from the clean face, goes on depositing its own metal", "300 to 325 °C": "the cycles deposit an excess of the co-reactant's metal, with solid C favoured; the co-reactant by itself, from the clean face, goes on depositing its own metal", "350 to 475 °C": "the cycles deposit an excess of the co-reactant's metal, with solid AlN favoured; the co-reactant by itself, from the clean face, goes on depositing its own metal", "500 to 650 °C": "the cycles deposit an excess of the co-reactant's metal, with solid C favoured; the co-reactant by itself, from the clean face, goes on depositing its own metal"}, "°C": [100, 150, 200, 250, 300, 350, 400], "Ni in a cycle": [0, 0.012, 0.013, 0, 0, 0.019, 0], "Al in a cycle": [0.13, 91, 660, 51, 180, 16000, 65000], "Ni from the precursor alone, with no sink for its carbon": [0, 0, 0, 0, 0, 0, 0], "Ni from the precursor alone, if its residues can form solids, and its carbon graphite, with no barrier": [0, 0, 0, 0, 0, 0, 0], "atoms from Al(CH3CH(CH2)CH3)3 alone, in one dose after a long exposure of the clean face": [43, 180, 280, 460, 3600, 20000, 76000], "still_changing_in_the_last_cycle": "100 to 125, 175 to 250 and 325 °C", "C left in broken ligands by its first dose": [14, 12, 12, 11, 9.6, 9.5, 9.4], "at_125_°C_where_the_cycles_give_no_growth": {"left_on_each_nm2": {"Al*": 12, "Al(CH3CH(CH2)CH3)*": 3.2, "H*": 2.3, "CH2C(CH2)N*": 2.0}, "most_limiting_step": "Ni(iPr-amd)2* + H* → Ni(iPr-amd)* + HiPr-amd*, in the dose and purge of Ni(iPr-amd)2. Its barrier on the bare face is 0.00 eV. Made ten times faster both ways, it raises the growth a few cycles later from 0.0029 to 0.012, the most of 16 tried that pile up no residue. Over the last 20 of 200 more cycles the mean growth is 0.012 with that haste, and 0.0027 without."}}, "r²SCAN+rVV10": {"outcomes": {"50 °C": "no growth of NiAl, with solid AlN favoured; the co-reactant by itself, from the clean face, goes on depositing its own metal", "75 to 100 °C": "no growth of NiAl, with solid C favoured; the co-reactant by itself, from the clean face, goes on depositing its own metal", "125 °C": "no growth of NiAl, with solid AlN favoured; the co-reactant by itself, from the clean face, goes on depositing its own metal", "150 to 500 °C": "the cycles deposit an excess of the co-reactant's metal, with solid AlN favoured; the co-reactant by itself, from the clean face, goes on depositing its own metal", "525 to 600 °C": "the cycles deposit an excess of the co-reactant's metal, with solid Al4C3 favoured; the co-reactant by itself, from the clean face, goes on depositing its own metal", "625 to 650 °C": "the cycles deposit an excess of the co-reactant's metal, with solid C favoured; the co-reactant by itself, from the clean face, goes on depositing its own metal"}, "°C": [100, 150, 200, 250, 300, 350, 400], "Ni in a cycle": [0, 0, 0, 0, 0.0051, 0.019, 0.021], "Al in a cycle": [0, 1.1, 10, 65, 280, 14000, 70000], "Ni from the precursor alone, with no sink for its carbon": [0, 0, 0, 0, 0, 0, 0], "Ni from the precursor alone, if its residues can form solids, and its carbon graphite, with no barrier": [0, 0, 0, 0, 0, 0, 0], "atoms from Al(CH3CH(CH2)CH3)3 alone, in one dose after a long exposure of the clean face": [26, 110, 490, 620, 1500, 14000, 74000], "still_changing_in_the_last_cycle": "50 and 175 to 325 °C", "C left in broken ligands by its first dose": [14, 13, 12, 11, 10, 9.8, 9.6], "at_125_°C_where_the_cycles_give_no_growth": {"left_on_each_nm2": {"Al*": 9.9, "CH2C(CH2)N*": 3.3, "Al(CH3CH(CH2)CH3)*": 3.1, "H*": 1.9}, "most_limiting_step": "Ni(CH3CH(CH3)NC(CH3)NC(CH3)CH3)* → Ni* + CH3CH(CH3)NC(CH3)NC(CH3)CH3*, in the dose and purge of Al(CH3CH(CH2)CH3)3. Its barrier on the bare face is 1.27 eV. Made ten times faster both ways, it raises the growth a few cycles later from 0.00012 to 0.00071, the most of 1 tried that pile up no residue. Over the last 20 of 200 more cycles the mean growth is 0.00097 with that haste, and 0.00015 without. It makes a bare adatom, which real growth may not need."}}, "optB88-vdW": {"outcomes": {"50 °C": "no growth of NiAl, with solid C favoured; the co-reactant by itself, from the clean face, goes on depositing its own metal", "75 to 125 °C": "no growth of NiAl, with solid AlN favoured; the co-reactant by itself, from the clean face, goes on depositing its own metal", "150 to 275 °C": "the cycles deposit an excess of the co-reactant's metal, with solid AlN favoured; the co-reactant by itself, from the clean face, goes on depositing its own metal", "300 to 350 °C": "the cycles deposit an excess of the co-reactant's metal, with solid C favoured; the co-reactant by itself, from the clean face, goes on depositing its own metal", "375 °C": "the cycles deposit an excess of the co-reactant's metal, with solid AlN favoured; the co-reactant by itself, from the clean face, goes on depositing its own metal", "400 °C": "no growth of NiAl, with solid C favoured; the co-reactant by itself, from the clean face, goes on depositing its own metal", "425 °C": "the cycles deposit an excess of the co-reactant's metal, with solid AlN favoured; the co-reactant by itself, from the clean face, goes on depositing its own metal", "450 to 575 °C": "the equations couldn't be integrated", "600 to 650 °C": "the cycles deposit an excess of the co-reactant's metal, with solid C favoured; the co-reactant by itself, from the clean face, goes on depositing its own metal"}, "°C": [100, 150, 200, 250, 300, 350, 400], "Ni in a cycle": [0, 0.0083, 0, 0, 0, 0, 0], "Al in a cycle": [0.0073, 1.2, 1.8, 11, 110, 440, 0.027], "Ni from the precursor alone, with no sink for its carbon": [0, 0, 0, 0, 0, 0, 0], "Ni from the precursor alone, if its residues can form solids, and its carbon graphite, with no barrier": [0, 0, 0, 0, 0, 0, 0], "atoms from Al(CH3CH(CH2)CH3)3 alone, in one dose after a long exposure of the clean face": [27, 210, 240, 450, 3000, 11000, 42000], "still_changing_in_the_last_cycle": "175 to 250, 350 and 400 °C", "where_the_layer_swings_from_cycle_to_cycle_so_that_the_last_ones'_mean_is_given": "375 and 425 °C", "C left in broken ligands by its first dose": [14, 13, 12, 12, 10, 9.7, 9.5], "at_400_°C_where_the_cycles_give_no_growth": {"left_on_each_nm2": {"Al*": 9.8, "C*": 3.3, "Al(CH3CH(CH2)CH3)*": 3.2, "CH2C(CH2)N*": 2.3}}}, "RPBE": {"outcomes": {"50 to 325 °C": "no growth of NiAl", "350 to 650 °C": "no growth of NiAl; the co-reactant by itself, from the clean face, goes on depositing its own metal"}, "°C": [100, 150, 200, 250, 300, 350, 400], "Ni in a cycle": [0, 0, 0, 0, 0, 0, 0], "Al in a cycle": [0.0071, 0.035, 0.015, 0.012, 0.1, 0.14, 0.15], "Ni from the precursor alone, with no sink for its carbon": [0, 0, 0, 0, 0, 0, 0], "Ni from the precursor alone, if its residues can form solids, and its carbon graphite, with no barrier": [0, 0, 0, 0, 0, 0, 0], "atoms from Al(CH3CH(CH2)CH3)3 alone, in one dose after a long exposure of the clean face": [0.0054, 0, 0.017, 0.012, 0.12, 0.16, 0.2], "still_changing_in_the_last_cycle": "100 to 125 and 175 to 475 °C", "C left in broken ligands by its first dose": [0, 0, 0, 0, 0, 0, 0], "at_400_°C_where_the_cycles_give_no_growth": {"left_on_each_nm2": {"Al*": 8.7}}}, "rev-vdW-DF2, if every adsorbate crowds every other": {"50 to 175 °C": "no growth of NiAl, with solid AlN favoured; the co-reactant by itself, from the clean face, goes on depositing its own metal", "200 to 400 °C": "the cycles deposit an excess of the co-reactant's metal, with solid AlN favoured; the co-reactant by itself, from the clean face, goes on depositing its own metal", "425 to 600 °C": "the cycles deposit an excess of the co-reactant's metal, with solid C favoured; the co-reactant by itself, from the clean face, goes on depositing its own metal", "625 to 650 °C": "the cycles deposit an excess of the co-reactant's metal; the co-reactant by itself, from the clean face, goes on depositing its own metal"}}, "one_simulated_cycle": {"about": "Cycle 100 of rev-vdW-DF2's simulation at 400 °C, on each nm². Only the largest amounts are given.", "doses": [{"dose": "Ni(iPr-amd)2", "gases_given_off_less_taken_up": {"H2(g)": 0.097, "CH3CCH(g)": 0.01}, "left_after_its_purge": {"Al*": 10, "CH2C(CH2)N*": 2.1, "C*": 1.1, "CH2C(C)CH2*": 0.89, "Al(CH3CH(CH2)CH3)*": 0.84, "CH2CC*": 0.33}, "change_in_solids": {"Al(s)": 0.066}}, {"dose": "Al(CH3CH(CH2)CH3)3", "gases_given_off_less_taken_up": {"CH3C(CH2)CH3(g)": 200000, "H2(g)": 98000, "Al(CH3CH(CH2)CH3)3(g)": -65000, "CH3CH(CH3)CH3(g)": 0.83, "CH4(g)": 0.16, "CH3CCH(g)": 0.15, "CH3(g)": 0.0088}, "left_after_its_purge": {"Al*": 11, "CH2C(CH2)N*": 2.1, "C*": 1.1, "CH2C(C)CH2*": 0.97, "Al(CH3CH(CH2)CH3)*": 0.84, "N*": 0.26}, "change_in_solids": {"Al(s)": 65000}}]}, "simulated_window_up_to_400_°C": {"rev-vdW-DF2": "none", "r²SCAN+rVV10": "none", "optB88-vdW": "none", "RPBE": "none", "agreement": "No functional has one.", "rev-vdW-DF2, if every adsorbate crowds every other": "none"}}